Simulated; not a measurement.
{"what": "Modifying a surface, as before an etch: O replaced by 2 F, on bare amorphous InGaZnO₄", "coverage": "1 exchange in the cell, which is 0.9 per nm²", "series": "The coverage changes, through 1, 2, 4, 7 and 9 in the cell.", "method": "Plane-wave PAW DFT in our DFT code, with a smooth cutoff centred on 570 eV, a Γ-centred 2×2 mesh, a dipole correction, and Gaussian smearing of 0.02 eV, extrapolated to zero. Slabs and gases were relaxed in r²SCAN+rVV10. RPBE, rev-vdW-DF2 and HSE06 are single points on the r²SCAN+rVV10 structures and lattice, and of those only rev-vdW-DF2 has dispersion. The cell keeps the untreated lattice, so a modified layer can be strained. Energies have no zero-point, thermal or spin–orbit terms, and none is a barrier. Each slab's energy had a search for lower electronic states, spin-polarised ones included (a lighter one in HSE06). Each gas is the lowest of a few shapes, in each functional's own lowest spin, which needn't be the measured ground state.", "starting_surface": "Ga₁₂In₁₂Zn₁₂H₆O₅₁, over 116.4 Å². The slab was cut from a glass that the learned potential PET-MAD-S 1.6 quenched from the melt, and that r²SCAN+rVV10 relaxed to zero stress. Its lower part is held, and carries three split water molecules. That potential placed the water, and annealed the slab, and r²SCAN+rVV10 then chose among several forms. This is one patch of 1.2 nm² of one glass, whose sites differ from each other and from other patches'.", "search": "Basin hopping with short anneals, on the learned potentials PET-MAD-XS and PET-MAD-S (1.6), which have no spin, tried 4,931 structures, with the added atoms on the surface, in its bonds and beneath it. The lowest structures with other added elements were also tried here, first on a learned potential. The surface's own atoms could move, but none was added or lost beyond the exchange, which fixes only the net composition. A structure didn't count if a molecule had come off, if two like added atoms had bonded, if one lay among the held atoms, or if it stood over 6 Å above the starting top. DFT calculated 16 of them and relaxed 13, with PET-MAD-S choosing the optimiser's steps. The lowest in this cell needn't be the real surface's form, nor one that it can reach.", "known_errors": "This surface's values haven't been checked against measurements. On elemental metals, r²SCAN+rVV10 overbound 14 measured adatoms by a mean 12% of their bonds (0.41 eV), and RPBE erred by 5%. Against nine measured enthalpies of reactions among main-group gases, the bare electronic energies were off by a mean 2% (0.16 eV) in r²SCAN+rVV10, 8% in RPBE, 5% in rev-vdW-DF2 and 2% in HSE06. Against four of tungsten's fluorides, which also lack spin–orbit coupling, r²SCAN+rVV10 overbound by a mean 7% (0.9 eV). Removal energies haven't been checked against measurements, and aren't etch rates. They can jump by several eV between coverages, with how well the hole heals. Of about 1,600 whose remaining atoms another calculation also reached, a fifth were over 10% lower with the rest in its lowest known form. RPBE's removal energies can be far below the others'. In one test each on Si, TiN and HfO₂, relaxing the slabs in RPBE at its own volume raised them by 1, 5 and 19% (up to 0.65 eV), which closed under a fifth of that difference. A second search, twice as hard and from another seed, ended over 0.05 eV a cell above or below the first in 3 of 78 plain overlayers, and in 33 of 76 rebuilt layers. Those 33 differed by a median 3% of the mean reaction energy (0.04 eV), and four by over 10%. On the same structures and one k-point, VASP differed from our DFT code by a mean 0.7% in both 173 reaction energies (0.01 eV) and 100 removal energies (0.03 eV). Lower structures can still have been missed. A rebuilt layer's shift of levels depends on the structure that its search ended in, which all the methods share. In 76 such layers a second search moved it by a mean 22% (0.24 eV) in r²SCAN+rVV10, and by up to 2 eV, with a change of sign. It moved 78 plain overlayers' shifts by a mean 4%, and seven of those by 0.05 to 0.5 eV.", "lowest_structure_in_r²SCAN+rVV10": "Back bonds broken in the cell, besides those of the atoms that were exchanged: 0. Added atoms that lie beneath a neighbour: 1.", "reaction_energies_eV (negative is downhill)": [{"reaction": "O(surface) + 2 HF(g) → 2 F(surface) + H₂O(g)", "mean_from_the_starting_surface": {"r²SCAN+rVV10": -2.19, "RPBE": -1.17, "rev-vdW-DF2": -1.75, "HSE06": -1.67}, "methods_on_its_sign": "they agree"}, {"reaction": "O(surface) + F₂(g) → 2 F(surface) + 1/2 O₂(g)", "mean_from_the_starting_surface": {"r²SCAN+rVV10": -5.33, "RPBE": -4.21, "rev-vdW-DF2": -4.74, "HSE06": -4.87}, "methods_on_its_sign": "they agree"}], "taking_off_an_atom": {"about": "The energy to take one atom of the surface into the gas, alone or with ligands from within 5 Å. PET-MAD-S ranked up to 12 unlike atoms that have enough within that reach, mostly with only their own and the nearest others, and DFT relaxed what the easiest of those left behind. That had no further search, so each value is an upper bound on its reaction's energy in this cell. A lone atom was taken from a modified site. Bonds and moves are net changes, since a like atom can drop into the hole. Only these products were tried.", "from_this_surface": [{"leaves_as": "ZnF₂(g)", "its_unpaired_electrons_in_r²SCAN+rVV10": 0, "energy_eV": {"r²SCAN+rVV10": 5.08, "RPBE": 2.94, "rev-vdW-DF2": 4.16, "HSE06": 4.22}, "methods_on_the_sign": "they agree", "bonds_cut": {"Zn–O": 3, "In–F": 2, "Zn–F": 1, "Ga–F": 2}, "net_bonds_gained_by_the_rest": {"Ga–O": 2}, "its_ligands": "It had none of its 2 ligands, and took 2 from other atoms.", "atoms_tried": 2, "largest_move_of_the_rest_Å": 1.77, "with_the_rest_in_its_lowest_known_form": {"about": "Another calculation reached a lower structure of the remaining atoms, by taking ZnCl₂ off the surface with O replaced by 2 Cl (1 in the cell). Getting there from this one may take several hops, which weren't calculated.", "energy_eV": {"r²SCAN+rVV10": 4.89, "RPBE": 2.91, "rev-vdW-DF2": 4.02, "HSE06": 4.09}}}]}, "the_modified_layer": {"about": "All in r²SCAN+rVV10, as means over each group. For the surface's own atoms, two numbers are the values before and after the modification. Bonds are judged by distance. A back bond joins two of the starting surface's atoms, other than H and terminal groups, and counts as broken once it's 25% longer or another atom has gone into it. ICOHP (more negative for a stronger covalent bond, and not a bond energy) and the bond order ICOBI come from our DFT code's own, still provisional projection, and compare only between bonds of the same elements. Bader's charges are left out where their basins are in doubt. Löwdin's depend on the projection, and show only trends.", "added_atoms": [{"atoms": "1 F, bonded to 1 Ga, 1 In and 1 Zn, with at least one of those over 0.6 Å above it", "height_over_those_Å": -0.58, "Bader_charge_e": -0.79, "Löwdin_charge_e": -0.55, "F–In": {"length_Å": 2.164, "ICOHP_eV": -3.06, "ICOBI": 0.29}, "F–Zn": {"length_Å": 2.025, "ICOHP_eV": -0.85, "ICOBI": 0.09}, "F–Ga": {"length_Å": 2.226, "ICOHP_eV": -2.16, "ICOBI": 0.21}}, {"atoms": "1 F, bonded to 1 Ga and 1 In", "height_over_those_Å": 1.28, "Bader_charge_e": -0.75, "Löwdin_charge_e": -0.47, "F–In": {"length_Å": 2.116, "ICOHP_eV": -3.36, "ICOBI": 0.35}, "F–Ga": {"length_Å": 1.927, "ICOHP_eV": -4.43, "ICOBI": 0.4}}], "lowest_and_highest_added_atom_over_the_starting_top_Å": [-3.01, -0.19], "mean_distance_to_the_nearest_like_added_atom_Å": {"F": 3.83}, "the_surface's_atoms": [{"atoms": "1 Ga, bonded to 2 F of the added atoms", "rise_Å": -0.46, "Bader_charge_e": [1.89, 1.97], "change_of_Löwdin_charge_e": 0.07, "back_bonds_an_atom": {"before": 4.0, "kept": 3.0, "lost_in_the_exchange": 1.0}, "kept_back_bonds": {"to": "O", "length_Å": [1.895, 1.867], "ICOHP_eV": [-5.37, -5.91], "ICOBI": [0.574, 0.64]}}, {"atoms": "2 In, bonded to 1 F of the added atoms", "rise_Å": -0.1, "Bader_charge_e": [1.88, 1.94], "change_of_Löwdin_charge_e": 0.05, "back_bonds_an_atom": {"before": 4.0, "kept": 3.5, "lost_in_the_exchange": 0.5}, "kept_back_bonds": {"to": "O", "length_Å": [2.101, 2.093], "ICOHP_eV": [-4.47, -4.5], "ICOBI": [0.564, 0.565]}}, {"atoms": "1 Zn, bonded to 1 F of the added atoms", "rise_Å": 0.02, "Bader_charge_e": [1.28, 1.33], "change_of_Löwdin_charge_e": 0.02, "back_bonds_an_atom": {"before": 3.0, "kept": 3.0}, "kept_back_bonds": {"to": "O", "length_Å": [1.905, 1.944], "ICOHP_eV": [-2.29, -2.06], "ICOBI": [0.308, 0.272]}}], "broken_back_bonds_in_the_cell": 0}, "levels_eV": {"about": "The edges are the highest filled and lowest empty levels on the mesh, from the vacuum over the top face. The whole slab's are often states of its untreated back, so the upper half's take only levels with a third or more of their weight above about the starting slab's middle, and can jump by 1 eV or more as a level crosses that share. They are a thin slab's, which may be surface states, and aren't the bulk's ionisation energy or electron affinity.", "edges": {"r²SCAN+rVV10": {"before": {"whole_slab": [-7.22, -5.3], "upper_half": [-7.22, -5.3]}, "after": {"whole_slab": [-6.89, -4.95], "upper_half": [-6.89, -4.95]}}, "HSE06": {"before": {"whole_slab": [-8.01, -4.99], "upper_half": [-8.01, -4.99]}, "after": {"whole_slab": [-7.72, -4.6], "upper_half": [-7.72, -4.6]}}}, "rise_of_the_vacuum_level_over_the_held_atoms'_potential": {"r²SCAN+rVV10": -0.39, "RPBE": -0.36, "rev-vdW-DF2": -0.34, "HSE06": -0.43}}, "other_structures": {"others_that_r²SCAN+rVV10_relaxed_to_within_0.01_to_0.2_eV_a_cell": 2, "some_with_other_sites_or_bonds (which needn't be the next lowest)": [{"r²SCAN+rVV10_energy_above_this_one_eV_a_cell": 0.18, "added_atoms": "1 F bonded to 1 Ga; 1 F bonded to 1 In and 1 Zn. Broken bonds of the surface's own: 1. New ones: 2."}, {"r²SCAN+rVV10_energy_above_this_one_eV_a_cell": 0.22, "added_atoms": "1 F bonded to 1 Ga and 1 In; 1 F bonded to 2 Zn. Broken bonds of the surface's own: 0."}]}, "structure": {"about": "Relaxed in r²SCAN+rVV10, in Cartesian Å, and without its 45 deepest atoms.", "cell": [[10.829, 0.0, 0.0], [0.318, 10.751, 0.0], [0.0, 0.0, 31.0]], "added": ["F 0.60 4.14 13.16", "F 0.91 6.72 10.34"], "others": ["O 7.43 7.90 13.03", "O 10.47 6.83 12.60", "O 3.83 3.51 12.41", "Ga 8.63 6.86 12.17", "In 1.97 2.97 12.05", "Zn 0.85 8.07 11.85", "O 2.59 8.76 11.77", "Ga 10.80 5.23 11.71", "O 8.92 5.00 11.70", "Ga 7.05 8.89 11.54", "O 9.35 2.00 11.40", "Zn 9.04 0.15 11.38", "O 7.47 10.64 11.21", "O 1.17 1.38 11.17", "Zn 1.91 10.34 11.02", "Ga 8.24 3.42 11.00", "O 6.50 2.93 10.94", "O 10.67 9.58 10.87", "Ga 4.68 3.37 10.84", "O 8.35 7.81 10.59", "O 1.04 4.23 10.59", "Zn 3.89 8.42 10.41", "O 5.79 8.38 10.26", "O 4.29 1.73 9.95", "In 6.35 1.19 9.68", "In 10.65 2.10 9.63", "O 4.20 4.62 9.59", "O 2.85 10.27 9.30", "O 8.97 3.40 9.26", "In 2.29 5.47 9.22", "O 7.13 5.66 9.16", "Ga 7.12 7.52 9.14", "Ga 10.23 9.25 9.07", "O 3.26 7.35 8.90", "Ga 2.92 1.25 8.77", "O 9.97 0.30 8.55", "Ga 8.67 5.01 8.41", "O 1.49 2.39 8.40", "Zn 5.66 4.56 8.28", "O 8.83 8.29 8.20", "O 10.42 5.50 8.17", "O 6.54 0.07 8.02", "Zn 2.42 8.98 7.97", "O 6.47 2.80 7.96", "O 0.60 8.48 7.90", "O 6.29 7.77 7.38", "Zn 4.38 7.15 7.38"]}, "beyond_DFT": {"method": "The RPA is exact exchange and the random-phase approximation's correlation on PBEsol's orbitals, in our DFT code, as single points without spin on the r²SCAN+rVV10 structures, and rSE adds renormalised single excitations. The slabs have one shifted k-point, or 2×2 where that needed a large correction, and 10 Å or more of vacuum, and the response a cutoff of 200 eV, with our DFT code's own corrections for the mesh and that cutoff. A 2×2 mesh moved three such energies by at most 2%, and six with large corrections by 1 to 22% (about 0.02 eV at most). 400 eV moved three on Si(100) by about 1%. These values haven't been checked against measurements.", "k_mesh": "1×1", "reaction": "O(surface) + 2 HF(g) → 2 F(surface) + H₂O(g)", "mean_from_the_starting_surface_eV": {"RPA": -1.8, "RPA+rSE": -2.13}}, "run_times": ["r²SCAN+rVV10 relaxation of the starting surface in our DFT code, with other functionals' single points (93 atoms): 1,005 s on 16 vCPUs (Intel Xeon).", "r²SCAN+rVV10 relaxations of a gas in our DFT code, with other functionals' single points, 5 runs (2 to 3 atoms): 143 to 1,851 s each on 8 vCPUs (AMD EPYC, Intel Xeon).", "relaxations with the treatment undone, on the learned potential PET-MAD-S (1.6): 167 s on 16 vCPUs (Intel Xeon).", "HSE06 single points in our DFT code, from r²SCAN+rVV10's states, 2 runs (93 to 94 atoms): 36 to 52 s each on one H200.", "basin hopping on the learned potentials PET-MAD-XS and PET-MAD-S (1.6), 2 runs (94 atoms): 674 to 975 s each on 16 vCPUs (AMD EPYC).", "r²SCAN+rVV10 relaxations of a coverage's candidates in our DFT code, with other functionals' single points (94 atoms): 1,683 s on 16 vCPUs (AMD EPYC).", "relaxations with a learned potential, and not DFT (94 atoms): 2 s on one shared H100.", "r²SCAN+rVV10 relaxations of the surfaces that products leave behind, in our DFT code, with other functionals' single points (91 atoms): 391 s on 16 vCPUs (AMD EPYC).", "the RPA on PBEsol's orbitals, in our DFT code, 3 runs (2 to 94 atoms): 10 to 44 s each on one H200.", "the RPA on PBEsol's orbitals, in our DFT code (3 atoms): 14 s on one H100."]}